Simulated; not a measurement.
{"formula": "RhSe2", "space_group": "Pa-3", "property": "each d shell's own U and V, and the gap and moments with them", "method": {"name": "linear response for U and V in r²SCAN, starting from the crystal as relaxed in r²SCAN", "program": "dft", "settings": {"element": "Rh"}, "run_in": "r²SCAN+U+V", "as_run": ["The DFT code calculated U and V by linear response in r²SCAN, without spin and with no atom moved, and repeated that until they were self-consistent."], "by_quantity": ["band gap: r²SCAN with its own U and V"], "in_general": "U, the repulsion within a d shell, and V, that with the ligands' p shells, come from their occupations' response to shifted levels, self-consistently in r²SCAN, on the ground state's structure and magnetic order. A U belongs to its functional and orbitals, here the 2+ ions'. Gaps missed measured ones by 0.4 eV on average in chlorides, bromides and chalcogenides, and 1 in oxides. MnF₂'s is over 3 eV too narrow. The DFT code calculates the states, their responses and each U and V. Our own scripts take means, gaps and orbitals' shares from its outputs, and the middle of any V that it gives only as a range.", "caveats": ["U and V are calculated, but the orbitals on which they act were chosen here partly for giving gaps nearer to some measured ones, perhaps including this crystal's."]}, "notes": ["The DFT code calculated U and V by linear response in r²SCAN, without spin and with no atom moved, and repeated that until they were self-consistent."], "structure": {"cell": {"a": 6.049}, "sites": [["Rh", "4a", 0, 0, 0], ["Se", "8c", 0.3778, 0.3778, 0.3778]], "relaxed_in": "r²SCAN", "starting_structure": "a calculated one from the Materials Project"}, "values": {"mean_U_by_linear_response_in_r²SCAN_in_eV": 6.37, "mean_V_to_the_ligands_by_linear_response_in_r²SCAN_in_eV": 0.78, "band_gap_by_r²SCAN+U+V_in_eV": 0, "band_gap_by_r²SCAN+U_with_its_own_U_and_no_V_in_eV": 0, "largest_moment_of_an_atom_by_r²SCAN+U+V_in_μB": 0}, "notes_on_the_results": {"notes": ["U: Rh 6.37 eV. V: Rh–Se 0.78 eV at 2.51 Å.", "Raising the d levels of one Rh atom drives electrons out of its shell at 0.601 per eV with the potential held, and at 0.136 once the other electrons have responded. U is roughly the difference of those two rates' reciprocals.", "Occupations of the natural d orbitals, out of 1: Rh, 8.06 electrons, 0.95 × 3, 0.59 × 2 of each spin.", "Band gap: U and V, the same U alone and plain r²SCAN all give none.", "Within 0.3 eV of the Fermi level the states are 52% Se p and 38% Rh d. Here d is counted on the 2+ ions' orbitals.", "The run has no spin, as the ground state has no moments, so its U can't open a Mott gap."]}, "run_times": {"this_calculation": ["r²SCAN+U+V self-consistent Hubbard parameters by DFPT with ground states and bands (12 atoms, 4×4×4 k-mesh, 4-point q-mesh): 3.9 min on 32 vCPUs (Intel Xeon)."]}}